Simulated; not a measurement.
{"formula": "DyAgSn", "space_group": "P6_3mc", "property": "orbital make-up of the electronic states", "method": {"name": "r²SCAN, with Löwdin's projections of the states", "program": "our DFT code", "known_error": "In our tests on 61 crystals, our DFT code and VASP agreed within 0.05 eV on a centre and 1 point on a share nine times in ten, but another choice of orbitals often changes a share by 10 to 60% of itself, and typically moves a centre by 0.1 eV, or by 0.3 for an early metal's d and 0.7 for a metal's p."}, "notes": ["Our DFT code projects the states on free atoms' orbitals, made orthogonal by Löwdin's method, and our own script averages over energy, so counts and shares are approximate.", "A shell's centre is the mean energy of the middle 80% of its filled states, over all its element's atoms, and its marks are the means around their 10% and 90% points. Its count includes its share of the bonds, so a formally empty shell has one too.", "Energies are from the Fermi level, and states are counted down to −12 eV, or −17 for Dy 5d, Sn 5s and Sn 5p. A shell may have gaps between its marks, so its centre is a mean and needn't be a level. Weight in a distant band can pull a mark far out, and the centre too.", "Densities of states are of both spins, and are converged to about 5%, except beside narrow peaks and in dips. Those at the Fermi level are averaged over about 0.1 eV, so beside a steep edge they take in its tail.", "The rest of the states lies in shells that aren't named, such as most elements' outer s, or in no orbital, as between the atoms. Most metals' empty p shells aren't projected on, so their neighbours' counts and shares take in part of that weight.", "The d shell of Dy is wide enough to take in part of the neighbours' states, so its weight in the filled states and at the Fermi level can be too high.", "These states are calculated without spin–orbit coupling, which would split Sn 5p.", "The remaining notes are on the crystal's structure and ground state.", "Dy is calculated as trivalent, with its 4f electrons held in the core, so their moment and levels are left out. Its PAW file is pslibrary's, regenerated with an added f projector that was set by agreement with VASP.", "The ground state's values with spin–orbit coupling are our DFT code's without it, plus the changes that VASP finds in r²SCAN, since our DFT code can't add it with our PAW files that hold 4f electrons in the core."], "caution": "The crystal's structure or ground state is in some doubt; see the notes after the results.", "values": {"filled_shells": {"Dy 5d": {"electrons_per_atom": 2.2, "centre_eV": -2.6, "lower_mark_eV": -7.0, "upper_mark_eV": -0.8}, "Ag 4d": {"electrons_per_atom": 9.7, "centre_eV": -5.61, "lower_mark_eV": -6.0, "upper_mark_eV": -4.8}, "Sn 5s": {"electrons_per_atom": 1.4, "centre_eV": -8.01, "lower_mark_eV": -9.0, "upper_mark_eV": -3.9}, "Sn 5p": {"electrons_per_atom": 3.3, "centre_eV": -2.64, "lower_mark_eV": -5.7, "upper_mark_eV": -1.1}}, "states_at_the_fermi_level_per_eV_per_atom": 0.12, "mean_states_per_eV_per_atom_in_ranges_from_the_fermi_level": {"−1.5 to 0 eV": 0.41, "−0.3 to 0 eV": 0.075, "0 to 0.3 eV": 0.22, "0 to 1.5 eV": 0.42}, "shares_at_the_fermi_level_percent": {"Dy 5d": 63, "Sn 5p": 20, "Ag 4d": 7, "Sn 5s": 1, "the rest": 9}, "states_at_the_fermi_level_per_eV_per_atom_of_its_element": {"Dy 5d": 0.23, "Ag 4d": 0.025, "Sn 5s": 0.003, "Sn 5p": 0.075}}, "structure": {"cell": {"a": 4.695, "c": 7.413}, "sites": [["Dy", "2a", 0, 0, 0], ["Ag", "2b", "1/3", "2/3", 0.1829], ["Sn", "2b", "1/3", "2/3", 0.7798]], "relaxed_in": "r²SCAN", "starting_structure": "a calculated one from the Materials Project"}, "ground_state": {"method": "r²SCAN", "program": "our DFT code", "energy_above_hull_meV_per_atom": 0, "magnetic_order_without_4f_moments": "none"}, "notes_on_the_results": {"notes": ["Within 1.5 eV of the Fermi level the density of states, per eV and atom and averaged over about 0.1 eV, is highest (1.03) at the lower end of that range. Within 1.5 eV of the Fermi level it is lowest (0.067) at −0.20 eV.", "The remaining notes are on the crystal's structure and ground state.", "Learned potentials relaxed some other structures of this formula and put them higher, and DFT didn't calculate them, so one may still be lower."]}, "run_times": {"this_property": ["Our DFT code, r²SCAN single point with density of states (6 atoms, 405 k-points, 2,304-point k-mesh for the density of states): 40 s on 4 vCPUs (AMD EPYC)."]}}